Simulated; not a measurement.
{"formula": "Rb7H5Cl", "space_group": "Cmcm", "property": "relaxed structure and formation energy", "method": {"name": "r²SCAN+rVV10", "program": "dft"}, "notes": ["The hull is built from a list of measured and predicted phases of these elements, in the same method. Most of those were relaxed by a learned potential and then loosely by DFT, which in a few left the potential's cell as it was.", "The states at the Fermi level are averaged over about 0.1 eV.", "The formation energy leaves out zero-point energy, which matters with so much hydrogen.", "A label such as Rb1 counts that element's sites, in the structure's order.", "The formation energy is relative to bcc Rb, H₂ molecules and Cl₂ molecules.", "Our list of phases has no other structure of this formula, so none was compared."], "structure": {"cell": {"a": 4.205, "b": 14.327, "c": 27.821}, "sites": [["Rb", "4c", 0, 0.4021, 0.25], ["Rb", "8f", 0, 0.0892, 0.5943], ["Rb", "8f", 0, 0.1525, 0.1649], ["Rb", "8f", 0, 0.3625, 0.5311], ["H", "4a", 0, 0, 0], ["H", "8f", 0, 0.2688, 0.0687], ["H", "8f", 0, 0.4572, 0.621], ["Cl", "4c", 0, 0.7202, 0.25]], "relaxed_in": "r²SCAN+rVV10", "before_relaxation": {"source": "a calculated one from the Alexandria database", "space_group": "Cmcm", "cell": {"a": 4.258, "b": 14.521, "c": 28.255}, "sites": [["Rb", "4c", 0, 0.4051, 0.25], ["Rb", "8f", 0, 0.0892, 0.594], ["Rb", "8f", 0, 0.1518, 0.1653], ["Rb", "8f", 0, 0.3625, 0.5321], ["H", "4a", 0, 0, 0], ["H", "8f", 0, 0.2697, 0.0686], ["H", "8f", 0, 0.4563, 0.6209], ["Cl", "4c", 0, 0.7217, 0.25]]}}, "values": {"formation_energy_eV_per_atom": -0.494, "energy_above_hull_meV_per_atom": 71, "cohesive_energy_eV_per_atom": 1.94, "band_gap_eV": 0.0, "states_at_fermi_level_per_eV_per_atom": 0.09, "unenhanced_sommerfeld_coefficient_mJ_per_K2_per_mol_of_atoms": 0.21, "density_g_per_cm3": 2.53, "volume_Å3_per_atom": 32.23, "magnetic_order": "none", "dimensions_of_bonding": 3, "is_polar": false, "nearest_neighbours_Å": {"Rb–H": 2.84, "Rb–Cl": 3.31}, "neighbours": {"Rb1": "2 Cl at 3.35 Å (78° apart) [1 more Cl at 4.56 Å]", "Rb2": "5 H (3 at 2.92 and 2 at 3.01 Å) [RbH₅ square pyramid]", "Rb3": "3 H (2 at 2.89 and 1 at 3.15 Å) and 2 Cl at 3.31 Å (Cl–Rb–Cl 79°) [distorted RbH₃Cl₂ square pyramid]", "Rb4": "6 H (1 at 2.84, 4 at 3.01 and 1 at 3.09 Å) [RbH₆ octahedron]", "H1": "6 Rb (2 at 2.92 and 4 at 3.01 Å)", "H2": "6 Rb (4 at 3.01, 1 at 3.09 and 1 at 3.15 Å)", "H3": "5 Rb (1 at 2.84, 2 at 2.89 and 2 at 2.92 Å)", "Cl": "6 Rb (4 at 3.31 and 2 at 3.35 Å)"}, "shortest_distances_of_other_pairs_Å": {"Rb–Rb": 3.98}, "lowest_mixture_of_other_formulas": [{"formula": "RbH", "space_group": "Fm-3m", "share_of_atoms": 0.769, "formation_energy_eV_per_atom": -0.279, "structure_is_from": "the Materials Project"}, {"formula": "RbCl", "space_group": "Pm-3m", "share_of_atoms": 0.154, "formation_energy_eV_per_atom": -2.282, "structure_is_from": "the Materials Project"}, {"formula": "Rb", "share_of_atoms": 0.077}], "energy_above_that_mixture_meV_per_atom": 71}, "notes_on_the_results": {"notes": ["DFT reaches this structure both by itself and after a learned potential has taken the relaxation's first steps. No distortion of lower symmetry was looked for, except any that an order of spins or orbitals brings, so the crystal may be unstable against one.", "The RbCl in the mixture lies 5 meV per atom below its usual form, which is in space group Fm-3m (COD 9009736).", "No moments survive from a start with parallel spins.", "Its Fermi level lies about 0.7 eV above a gap of about 2.1 eV, with 2 electrons between them for every 26 atoms."], "on_the_method": {"known_error": "On compounds with a large volume per atom in our tests, it missed measured formation enthalpies by 0.06 eV per atom and volumes by 1.7% on average. Its competing phases and elements may have used any of our builds. Put on one zero, their energies agreed within 0.13 meV per atom in nine of ten, but about one magnetic run in fifty ended in another state."}}, "run_times": {"relaxation_and_ground_state": ["The learned potential PET-MAD, first guess at the structure, which DFT may not use (26 atoms): 15 s on 4 vCPUs (AMD EPYC).", "r²SCAN+rVV10 single point, 4 runs (26 atoms): from 12 s to 30 s (both of those: 20 k-points, spin-polarised) on 16 vCPUs (Intel Xeon), summing to 69 s.", "r²SCAN+rVV10 relaxation, 5 runs (26 atoms): from 17 s (27 k-points, 5 steps) to 3.2 min (48 k-points, spin-polarised, 13 steps) on 16 vCPUs (Intel Xeon), summing to 7.4 min.", "r²SCAN+rVV10 single point with band energies (26 atoms, 96 k-points, bands at 76 k-points): 40 s on 16 vCPUs (Intel Xeon).", "Together these used 2.5 vCPU-hours."]}}